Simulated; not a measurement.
{"what": "The passage of one Hf atom through hexagonal bilayer SiO₂ with no defect.", "series": ["Metals through hexagonal bilayer SiO₂ with no defect (the metal changes)", "Hf through openings in hexagonal bilayer SiO₂ (the opening changes)", "Hf through sheets with no defect (the sheet changes)"], "method": "Plane-wave PAW DFT in our DFT code, with a smooth cutoff about 540 eV, Gaussian smearing of 0.01 eV, a dipole correction and a search for lower electronic states at each minimum and top. Structures, and every value that names no other method, are from r²SCAN+rVV10 on Γ alone, at its own lattice constant. The values of HSE06+rVV10, rev-vdW-DF2, RPBE are single points at those structures, and not their own minima or saddles. HSE06's rVV10 has our DFT code's own fitted damping. RPBE has no dispersion. The periodic cell is neutral, with one guest, and the sheet free-standing, with no substrate, metal film or field. Energies are static, with no zero-point or thermal terms, and with collinear spin and no spin–orbit coupling.", "search": "The learned potential PET-MAD-S 1.6 proposed the structures: it dropped the atom on up to ten spots of each face (or of one, where they're alike) and put it at 16 random places in the sheet, all within 3.2 Å of the cell's middle, and relaxed 9 ways through, of which 3 had their minima relaxed in DFT. The minima and tops given here were then relaxed in r²SCAN+rVV10, with every atom free and the cell fixed, the tops by a climbing elastic band. The atom was also dropped on any of the usual sites that those lacked in r²SCAN+rVV10 itself. The path is the lowest over all those hops, which may be joined through copies by symmetry. Hops that looked far lower than the highest weren't climbed. No path was tried on which the atom stays behind in place of one of the sheet's, so a lower route may exist.", "lab_check": "The barriers are unchecked, as we found no measured one for a metal's passage through a known opening. Against related measurements, mostly on supported sheets or bulk crystals, r²SCAN+rVV10 missed two of our marks. Taking a top under the free atom's energy plus 0.3 eV as passable, it gave 4 of 5 reported outcomes (3 of them inferred with DFT's help), but not the only one that was blocked, Au at bilayer silica. For K on graphene it gave a binding 46% (0.46 eV) stronger, and a height just over 7% lower, than those on graphite, against marks of 25% and 7%. It met our marks on 6 bond lengths in graphene's holes (1.2% off on average; 4 are EXAFS fits of N-doped carbon powders) and on adatoms' sites and magnetism (5 of 6 right, but not Co's site).", "known_errors": "The search can miss a lower path or minimum. A second one, with other random starts and twice the effort, moved 5 of 58 random cases' barriers by over 0.1 eV: one down by 0.4 eV (53%), and four up by 8 to 14%. Another learned potential led DFT to a barrier over 0.1 eV lower in 2 of 27 (by 4 to 5%), and to such a deeper minimum in 1 of 28 (by 7% of its binding). Cells about twice as large moved 10 barriers by 0.05 eV on average (1.5% of their mean, but 45% of the smallest), and their binding energies by up to 7%, though the cases that depend most on the k-mesh weren't among them. In 4 cases VASP, on the same structures, differed by up to 0.02 eV in the barrier (at most 8%) and up to 0.13 eV in the binding energy (29% of that one).", "definitions": "A minimum counts if the guest has pulled none of the sheet's atoms from its place, or else only where no other was found. A landing is the lowest such one that an atom dropped from that side relaxed into, which can lie within the sheet, or at which the proposed paths stopped at over 2.6 Å from the middle on that side, if the way from there has the same top. A barrier is the path's top over that landing, so it leaves out the energy to get away again afterwards. The binding energy is the free atom's and the empty sheet's, less that of the deepest minimum that counts, which needn't lie on the path. A height is over the sheet's middle plane, as that lies about the atom. The solid metal is hcp Hf.", "empty_sheet": {"cell": "Si28O56", "unstrained_lattice_constant_A": 5.262, "faces_are_alike": true, "widest_straight_channel_radius_to_the_nuclei_A": 2.62, "cell_moment_muB": {"r²SCAN+rVV10": 0.0, "HSE06+rVV10": 0.0, "rev-vdW-DF2": 0.0, "RPBE": 0.0}, "highest_filled_and_lowest_empty_level_from_the_upper_vacuum_eV": {"r²SCAN+rVV10": [-8.43, -2.34], "HSE06+rVV10": [-9.31, -2.25]}}, "free_atom_moment_muB": {"r²SCAN+rVV10": 2.0, "HSE06+rVV10": 2.0, "rev-vdW-DF2": 2.0, "RPBE": 2.0}, "outcome": "A trap lies on the path, out of which the atom has to climb about 3.5 eV in r²SCAN+rVV10, more than the barrier from above. In r²SCAN+rVV10 the cell's moment is 2 μB at the upper landing and 0 at the top, so the barrier assumes that the spin changes freely on the way.", "energies": {"barrier_from_above_eV": {"r²SCAN+rVV10": 2.28, "HSE06+rVV10": 2.29, "rev-vdW-DF2": 1.84, "RPBE": 1.88}, "binding_energy_eV": {"r²SCAN+rVV10": 1.92, "HSE06+rVV10": 1.76, "rev-vdW-DF2": 1.95, "RPBE": 1.25}, "top_over_the_free_atom_eV": {"r²SCAN+rVV10": 0.6, "HSE06+rVV10": 0.8, "rev-vdW-DF2": 0.12, "RPBE": 0.74}, "top_over_the_deepest_minimum_eV": {"r²SCAN+rVV10": 2.52, "HSE06+rVV10": 2.55, "rev-vdW-DF2": 2.07, "RPBE": 1.99}, "deepest_minimum_over_the_solid_metal_eV": {"r²SCAN+rVV10": 4.77}, "top_over_the_solid_metal_eV": {"r²SCAN+rVV10": 7.29}}, "agreement": {"barrier_from_above": "The 4 functionals span 0.45 eV (20% of r²SCAN+rVV10's value), and agree on the sign.", "binding_energy": "The 4 functionals span 0.70 eV (36% of r²SCAN+rVV10's value), and agree on the sign.", "top_over_the_free_atom": "The 4 functionals span 0.68 eV (113% of r²SCAN+rVV10's value), and agree on the sign."}, "landing_from_above": {"height_A": 2.71, "nearest_neighbours_A": {"O": [1.97, 1.98], "Si": [2.74, 2.77]}, "guest_hirshfeld_moment_muB": 1.14, "guest_bader_charge_e": 1.76, "sheet_bonds_opened": ["O–Si from 1.61 to 2.96 Å", "O–Si from 1.61 to 2.91 Å"], "largest_move_of_a_sheet_atom_A": 1.99, "cell_moment_muB": {"r²SCAN+rVV10": 2.0, "HSE06+rVV10": 2.0, "rev-vdW-DF2": 2.0, "RPBE": 2.0}, "highest_filled_and_lowest_empty_level_from_the_upper_vacuum_eV": {"r²SCAN+rVV10": [-5.34, -4.31], "HSE06+rVV10": [-5.67, -4.21]}}, "deepest_minimum": {"height_A": 2.61, "nearest_neighbours_A": {"O": [1.93, 2.38], "Si": [2.65]}, "guest_hirshfeld_moment_muB": 1.59, "guest_bader_charge_e": 1.33, "sheet_bonds_opened": ["O–Si from 1.61 to 3.15 Å"], "largest_move_of_a_sheet_atom_A": 1.41, "cell_moment_muB": {"r²SCAN+rVV10": 2.0, "HSE06+rVV10": 2.0, "rev-vdW-DF2": 2.0, "RPBE": 2.0}, "highest_filled_and_lowest_empty_level_from_the_upper_vacuum_eV": {"r²SCAN+rVV10": [-3.88, -2.48], "HSE06+rVV10": [-4.27, -2.39]}}, "top_of_the_path": {"height_A": -0.05, "nearest_neighbours_A": {"O": [1.94, 2.27, 2.33], "Si": [2.53, 2.82, 2.85, 2.87]}, "guest_hirshfeld_moment_muB": 0.02, "guest_bader_charge_e": 1.32, "sheet_bonds_opened": ["O–Si from 1.61 to 2.63 Å"], "largest_move_of_a_sheet_atom_A": 0.77, "cell_moment_muB": {"r²SCAN+rVV10": 0.0, "HSE06+rVV10": 0.0, "rev-vdW-DF2": 0.0, "RPBE": 0.0}, "highest_filled_and_lowest_empty_level_from_the_upper_vacuum_eV": {"r²SCAN+rVV10": [-4.62, -3.19], "HSE06+rVV10": [-4.97, -3.03]}, "energy_of_bending_the_sheet_alone_eV": 7.7}, "lower_minimum_with_an_atom_of_the_sheet_out_of_its_place": {"under_the_deepest_that_counts_eV": 2.17, "height_A": -1.97, "from_the_axis_A": 2.91, "nearest_neighbours_A": {"O": [1.93, 1.93, 1.97, 2.13], "Si": [2.72]}, "sheet_bonds_opened": ["O–Si from 1.61 to 4.26 Å", "O–Si from 1.61 to 3.78 Å", "O–Si from 1.61 to 3.71 Å"]}, "path": {"about": "From above to below, in r²SCAN+rVV10. Energies count from the landing from above, and the images' include the smearing's entropy.", "steps": [{"minimum_eV": 0.0, "height_A": 2.71, "nearest_neighbours_A": {"O": [1.97, 1.98], "Si": [2.74, 2.77]}}, {"hop": "a copy of another by symmetry", "top_eV": "at one of its ends", "images_height_A": [2.71, 1.78, 1.53, 0.94, 0.96, 0.44, 0.24, 0.22, 0.06], "images_eV": [0.0, 1.18, -1.04, 1.17, 0.4, 1.15, 1.09, 1.24, 2.06], "images_cell_moment_muB": [2.0, 0.0, 0.0, 0.0, 0.0, 0.0, 0.0, 0.0, 2.0], "its_dips_relaxed": [{"minimum_eV": 0.68, "height_A": 0.21, "nearest_neighbours_A": {"O": [1.95, 1.96], "Si": [2.58, 2.6, 3.01]}}, {"minimum_eV": 0.2, "height_A": 1.0, "nearest_neighbours_A": {"O": [1.9, 1.98, 1.98], "Si": [2.62, 2.73]}}]}, {"minimum_eV": 2.06, "height_A": 0.06, "nearest_neighbours_A": {"O": [2.06, 2.29, 2.29], "Si": [2.52, 2.9, 3.04, 3.05]}}, {"hop": "a copy of another by symmetry", "top_eV": 2.23, "images_height_A": [0.06, 0.23, 0.02, -0.03, 0.04], "images_eV": [2.06, 0.82, 2.23, 0.93, 0.91], "images_cell_moment_muB": [2.0, 0.0, 0.0, 0.0, 0.0], "its_dips_relaxed": [{"minimum_eV": 0.68, "height_A": 0.21, "nearest_neighbours_A": {"O": [1.96, 1.96], "Si": [2.58, 2.6, 3.02, 3.05]}}]}, {"minimum_eV": 0.91, "height_A": 0.04, "nearest_neighbours_A": {"O": [1.93, 1.95, 2.43], "Si": [2.59, 2.64, 2.96]}}, {"hop": "a copy of another by symmetry", "top_eV": 2.28, "images_height_A": [0.04, -0.05, -0.25, -0.46, -0.25, -0.33, -0.86, -0.33], "images_eV": [0.91, 2.31, 0.75, 1.11, 0.95, 0.71, 0.75, 0.71], "images_cell_moment_muB": [0, 0, 0, 0, 0, 0, 0, 0], "its_dips_relaxed": [{"minimum_eV": 0.68, "height_A": -0.21, "nearest_neighbours_A": {"O": [1.96, 1.96], "Si": [2.59, 2.59, 3.03, 3.04]}}]}, {"minimum_eV": 0.71, "height_A": -0.33, "nearest_neighbours_A": {"O": [1.94, 1.96, 2.52], "Si": [2.48, 2.65, 3.04]}}, {"hop": "a copy of another by symmetry", "top_eV": 1.13, "images_height_A": [-0.33, -0.38, -0.77, -0.99, -1.57, -1.59, -1.7, -2.67, -2.71], "images_eV": [0.71, 0.74, 0.55, 0.71, -1.15, -0.87, 1.13, -0.18, 0.0], "images_cell_moment_muB": [0.0, 0.0, 0.0, 0.0, 0.0, 0.0, 2.0, 2.0, 2.0], "its_dips_relaxed": [{"minimum_eV": -0.21, "height_A": -2.61, "nearest_neighbours_A": {"O": [1.93, 2.37], "Si": [2.64]}}, {"minimum_eV": -2.4, "height_A": -1.97, "nearest_neighbours_A": {"O": [1.93, 1.93, 1.97, 2.13], "Si": [2.72]}}]}, {"minimum_eV": 0.0, "height_A": -2.71, "nearest_neighbours_A": {"O": [1.97, 1.98], "Si": [2.74, 2.77]}}], "higher_paths_tops_eV": [2.32, 2.48, 2.56]}, "structures": {"about": "Cartesian positions in Å, from r²SCAN+rVV10, of the guest and of 24 of the sheet's atoms about its way.", "cell": [[13.155, 4.557, 0.0], [-10.524, 9.114, 0.0], [0.0, 0.0, 18.0]], "empty": ["Si 0.00 3.04 1.61", "O 0.00 3.04 0.00", "Si 0.00 3.04 -1.61", "Si 2.63 1.52 1.61", "O 2.63 1.52 0.00", "Si 2.63 1.52 -1.61", "O 1.32 2.29 2.15", "O 1.31 2.26 -2.15", "O 2.62 0.00 2.15", "O 2.65 0.00 -2.15", "O -1.31 2.27 2.15", "O -1.32 2.29 -2.15", "Si -2.63 -1.52 1.61", "O -2.63 -1.52 0.00", "Si -2.63 -1.52 -1.61", "O -1.31 -2.27 2.15", "O -1.32 -2.29 -2.15", "Si -2.63 1.52 1.61", "O -2.63 1.52 0.00", "Si -2.63 1.52 -1.61", "O -2.64 0.00 2.15", "O -2.62 0.00 -2.15", "O 1.32 -2.29 2.15", "O 1.31 -2.26 -2.15"], "landing_from_above": ["Hf -1.17 0.02 2.77", "Si 0.24 3.03 1.69", "O 0.04 2.98 0.08", "Si 0.02 3.01 -1.53", "Si 2.77 1.51 1.54", "O 2.75 1.44 -0.07", "Si 2.67 1.51 -1.67", "O 1.79 2.68 2.03", "O 1.32 2.27 -2.11", "O 2.34 0.02 2.08", "O 2.65 0.01 -2.27", "O -0.59 1.87 2.44", "O -1.32 2.27 -2.05", "Si -3.24 -1.22 1.46", "O -2.59 -1.69 0.06", "Si -2.62 -1.54 -1.55", "O -0.57 -1.84 2.43", "O -1.27 -2.22 -2.10", "Si -3.33 1.23 1.52", "O -2.64 1.70 0.12", "Si -2.65 1.56 -1.50", "O -4.37 -0.02 1.16", "O -2.67 0.02 -1.97", "O 1.81 -2.65 2.02", "O 1.35 -2.29 -2.12"], "deepest_minimum": ["Hf 0.51 0.33 2.66", "Si -0.06 3.34 1.43", "O -0.23 3.18 -0.15", "Si -0.03 3.10 -1.75", "Si 2.41 1.93 1.77", "O 2.63 1.76 0.12", "Si 2.62 1.59 -1.46", "O 1.48 3.34 1.86", "O 1.34 2.35 -2.12", "O 1.90 -1.00 2.83", "O 2.57 0.02 -1.86", "O -0.98 2.08 2.06", "O -1.29 2.27 -2.31", "Si -2.47 -1.57 1.58", "O -2.52 -1.51 -0.03", "Si -2.59 -1.52 -1.65", "O -1.13 -2.30 2.16", "O -1.30 -2.30 -2.24", "Si -2.44 1.46 1.53", "O -2.49 1.50 -0.07", "Si -2.57 1.52 -1.70", "O -2.29 -0.04 2.13", "O -2.60 -0.01 -2.19", "O 1.47 -3.29 1.84", "O 1.30 -2.28 -1.88"], "top_of_the_path": ["Hf -1.09 0.65 -0.08", "Si -0.02 3.02 1.75", "O -0.14 2.71 0.11", "Si -0.14 2.83 -1.65", "Si 2.65 1.53 1.61", "O 2.58 1.50 0.00", "Si 2.63 1.48 -1.62", "O 1.40 2.39 2.18", "O 1.28 2.20 -2.15", "O 2.52 0.02 2.13", "O 2.67 -0.05 -2.14", "O -1.22 2.24 2.54", "O -1.39 2.42 -2.66", "Si -2.53 -1.21 1.46", "O -2.55 -1.15 -0.28", "Si -2.68 -1.49 -1.92", "O -1.33 -2.15 2.04", "O -1.28 -2.23 -2.26", "Si -2.69 1.63 2.09", "O -2.58 1.74 0.48", "Si -2.49 1.27 -2.10", "O -2.89 0.07 2.48", "O -2.84 -0.17 -2.87", "O 1.31 -2.32 2.11", "O 1.34 -2.34 -2.18"]}, "run_times": ["relaxation with r²SCAN+rVV10 in our DFT code (12 atoms): 12 s on 8 vCPUs (AMD EPYC).", "starting structures, relaxed by the learned potential PET-MAD-S 1.6 (84 atoms): 62 s on 4 vCPUs (AMD EPYC).", "r²SCAN+rVV10 relaxations in our DFT code, with searches for lower electronic states, 24 runs (84 to 85 atoms): 29 to 578 s each on 16 vCPUs (AMD EPYC, Intel Xeon, Intel Xeon 6975P-C).", "a search for resting places and paths, by the learned potential PET-MAD-S 1.6 (85 atoms): 2,593 s on 8 vCPUs (Intel Xeon).", "r²SCAN+rVV10 climbing elastic band in our DFT code, with a search for lower electronic states at its top, 12 runs (85 atoms): 711 to 4,680 s each on 16 vCPUs (AMD EPYC, Intel Xeon).", "single points in our DFT code, with searches for lower electronic states, by r²SCAN+rVV10, rev-vdW-DF2, RPBE, 5 runs (1 to 85 atoms): 60 to 795 s each on 16 vCPUs (AMD EPYC, Intel Xeon).", "HSE06+rVV10 single point in our DFT code, started from r²SCAN+rVV10's, with searches for lower electronic states (85 atoms): 55 s on one H100.", "HSE06+rVV10 single point in our DFT code, started from r²SCAN+rVV10's, with searches for lower electronic states, 2 runs (85 atoms): 1,026 to 3,427 s each on 16 vCPUs (Intel Xeon).", "single points in our DFT code, with searches for lower electronic states, by r²SCAN+rVV10 (84 atoms): 84 s on 16 vCPUs (Intel Xeon 6975P-C).", "HSE06+rVV10 single point in our DFT code, started from r²SCAN+rVV10's, with searches for lower electronic states, 2 runs (1 to 84 atoms): 14 to 18 s each on one H200.", "r²SCAN+rVV10 relaxation of the solid metal in our DFT code (2 atoms): 25 s on 8 vCPUs (AMD EPYC)."]}